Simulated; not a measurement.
{"formula": "CaCuMg6O8", "space_group": "P4/mmm", "property": "relaxed structure and formation energy", "method": {"name": "r²SCAN+U (U = 3 eV on Cu)", "program": "dft", "known_error": "On oxides, oxysalts and halides of mono- and divalent Cu in our tests, each left out of the fit of its elements' energies, it missed measured formation enthalpies by 0.02 eV per atom on average. Its competing phases and elements may have used any of our builds. Put on one zero, their energies agreed within 0.13 meV per atom in nine of ten, but about one magnetic run in fifty ended in another state."}, "notes": ["A learned potential took the relaxation's first steps, and DFT finished it. No distortion of lower symmetry was looked for, except any that an order of spins or orbitals brings, so the crystal may be unstable against one.", "The hull is built from a list of measured and predicted phases of these elements, in the same method. Most of those were relaxed by a learned potential and then loosely by DFT, which in a few left the potential's cell as it was.", "The energies of the metals with a U, and of O₂, F₂ and Cl₂, each have a shift that is fitted to measured formation enthalpies.", "The states at the Fermi level are averaged over about 0.1 eV.", "A label such as Mg1 counts that element's sites, in the structure's order.", "The formation energy is relative to fcc Ca, Cu's fitted energy, hcp Mg and O₂'s fitted energy.", "r²SCAN+U can choose the wrong magnetic order, or give one to a crystal that really has none."], "caution": "Some of these results are doubtful; see the notes after them.", "values": {"formation_energy_eV_per_atom": -2.699, "energy_above_hull_meV_per_atom": 102, "band_gap_eV": 0.0, "states_at_fermi_level_per_eV_per_atom": 0.04, "unenhanced_sommerfeld_coefficient_mJ_per_K2_per_mol_of_atoms": 0.1, "density_g_per_cm3": 3.94, "volume_Å3_per_atom": 9.95, "magnetic_order": "ferromagnetic", "kind_of_order_is_decided_in_this_method": false, "net_moment_μB_per_formula_unit": 1.0, "dimensions_of_bonding": 3, "is_polar": false, "nearest_neighbours_Å": {"Mg–O": 1.99, "Cu–O": 2.09, "Ca–O": 2.17}, "neighbours": {"Ca": "6 O (4 at 2.17 and 2 at 2.24 Å) [CaO₆ octahedron]", "Cu": "6 O (2 at 2.09 and 4 at 2.17 Å) [CuO₆ octahedron]", "Mg1": "6 O (2 at 1.99 and 4 at 2.17 Å) [MgO₆ octahedron]", "Mg2 and Mg3": "6 O at 2.09 to 2.17 Å [MgO₆ octahedron]", "O1": "6 Mg (2 at 2.09 and 4 at 2.17 Å)", "O2": "2 Mg at 2.14 Å, 2 Ca at 2.17 Å and 2 Cu at 2.17 Å", "O3": "5 Mg (1 at 1.99 and 4 at 2.17 Å) and 1 Ca at 2.24 Å", "O4": "1 Cu at 2.09 Å and 5 Mg (1 at 2.14 and 4 at 2.17 Å)"}, "shortest_distances_of_other_pairs_Å": {"Mg–Mg": 3.02, "Ca–Mg": 3.04, "Cu–Mg": 3.04, "Ca–Cu": 3.07}, "lowest_mixture_of_other_formulas": [{"formula": "MgO", "space_group": "Fm-3m", "share_of_atoms": 0.75, "formation_energy_eV_per_atom": -3.047, "structure_is_from": "the Materials Project"}, {"formula": "Ca2CuO3", "space_group": "Immm", "share_of_atoms": 0.15, "formation_energy_eV_per_atom": -2.476, "structure_is_from": "the Materials Project"}, {"formula": "CaCu3O4", "space_group": "Pm-3n", "share_of_atoms": 0.1, "formation_energy_eV_per_atom": -1.446, "structure_is_from": "the Materials Project"}], "energy_above_that_mixture_meV_per_atom": 102}, "structure": {"cell": {"a": 4.339, "c": 8.46}, "sites": [["Ca", "1a", 0, 0, 0], ["Cu", "1c", 0.5, 0.5, 0], ["Mg", "1b", 0, 0, 0.5], ["Mg", "1d", 0.5, 0.5, 0.5], ["Mg", "4i", 0, 0.5, 0.2525], ["O", "2e", 0, 0.5, 0.5], ["O", "2f", 0, 0.5, 0], ["O", "2g", 0, 0, 0.2648], ["O", "2h", 0.5, 0.5, 0.2474]], "relaxed_in": "r²SCAN+U (U = 3 eV on Cu)", "before_relaxation": {"source": "a calculated one from the Materials Project", "space_group": "P4/mmm", "cell": {"a": 4.359, "c": 8.659}, "sites": [["Ca", "1a", 0, 0, 0], ["Cu", "1c", 0.5, 0.5, 0], ["Mg", "1b", 0, 0, 0.5], ["Mg", "1d", 0.5, 0.5, 0.5], ["Mg", "4i", 0, 0.5, 0.2549], ["O", "2e", 0, 0.5, 0.5], ["O", "2f", 0, 0.5, 0], ["O", "2g", 0, 0, 0.2643], ["O", "2h", 0.5, 0.5, 0.2529]]}}, "notes_on_the_results": {"notes": ["Through its 6 O, Ca shares edges with 4 Cu and 8 Mg, and corners with 4 Ca (Ca–O–Ca 180°) and 2 Mg. Through its 6 O, Cu shares edges with 4 Ca and 8 Mg, and corners with 4 Cu (Cu–O–Cu 180°) and 2 Mg. Through its 6 O, Mg1 shares edges with 12 Mg, and corners with 2 Ca and 4 Mg (Mg–O–Mg 180°). Through its 6 O, Mg2 shares edges with 12 Mg, and corners with 2 Cu and 4 Mg (Mg–O–Mg 180°). Through its 6 O, Mg3 shares edges with 2 Ca, 2 Cu and 8 Mg, and corners with 6 Mg (Mg–O–Mg 174 to 180°).", "Another structure of this formula, one from the Materials Project in space group P4/mmm too but with its atoms arranged differently, lies 10 meV per atom below the crystal. That structure has a formation energy of −2.709 eV per atom and 10.0 Å³ per atom, and is listed with 16 atoms in its primitive cell. On its own mesh of k-points, that structure's gap is 1.0 eV in r²SCAN+U (a full calculation may find another magnetic order, and a gap that differs by about 1 eV).", "The magnetic order is undecided, since the lowest states are too close to rank with confidence.", "The Cu ions lie on a symmetry axis and, by a rough count from the net moment, may have their d level partly filled, and no run started from a Jahn–Teller distortion that alternates from ion to ion. So r²SCAN+U could have missed a gap that needs such a distortion, or an order of the orbitals or charges.", "Occupations of the d shells' natural orbitals, out of 1 for each spin, with U = 3 eV on Cu: Cu, majority 1.00 × 4, 0.99 and minority 1.00 × 3, 0.94, 0.45.", "The electrons with a U may settle in several states, and this is the lowest that a search found in this cell.", "Its Fermi level lies about 0.7 eV below a gap of about 2.3 eV, with 1 hole between them for every 16 atoms.", "The crystal comes out as a metal with its U, which suits insulators: a U favours moments, and an order of charges or orbitals that would open a gap can be missed."]}, "run_times": {"relaxation_and_ground_state": ["The learned potential PET-MAD, first guess at the structure, which DFT may not use (16 atoms): 13 s on 4 vCPUs (AMD EPYC).", "r²SCAN+U single point, 8 runs (16 atoms): from 9 s (36 k-points, spin-polarised, light settings) to 21 s (200 k-points, spin-polarised, light settings) on 4 vCPUs (AMD EPYC), summing to 2.1 min.", "r²SCAN+U single point, 10 runs (spin-polarised): from 8 s (32 atoms, 100 k-points, light settings) to 80 s (32 atoms, 800 k-points) on 16 vCPUs (AMD EPYC), summing to 5.3 min.", "r²SCAN+U search for the lowest filling of the orbitals, 2 runs (16 atoms, spin-polarised, light settings): 9 s (18 k-points) and 39 s (16 k-points) on 4 vCPUs (AMD EPYC).", "r²SCAN+U relaxation, 3 runs (spin-polarised): from 17 s (16 atoms, 216 k-points, 6 steps) to 43 s (16 atoms, 1,280 k-points, 4 steps) on 16 vCPUs (AMD EPYC), summing to 85 s.", "r²SCAN+U single point (16 atoms, 36 k-points, spin-polarised, light settings): 9 s on 4 vCPUs (AMD EPYC).", "r²SCAN+U single point with band energies, 2 runs (16 atoms, 1,600 k-points, spin-polarised): 26 s (bands at 6 k-points) and 42 s (bands at 148 k-points) on 16 vCPUs (AMD EPYC).", "Together these used 2.3 vCPU-hours."]}}